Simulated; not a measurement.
{"material": "amorphous Si₀.₇Ge₀.₃O₂ on Si", "family": "amorphous insulators on silicon, germanium and other cubic channels", "design": {"channel": "Si", "host": "Si", "guest": "Ge", "share": 0.3, "nitrogen": 0}, "what": "one periodic stack of amorphous Si₀.₇Ge₀.₃O₂ and Si(001), with two interfaces", "formula": "Ge13O102Si118", "method": "A stack is periodic, with two abrupt interfaces on Si(001), and has no native oxide, interlayer, hydrogen or fixed charge. The insulator has just enough extra anions to take the electrons of the faces' cut bonds. The insulator was melted and quenched between the faces by the learned potential PET-MAD, with every mass set to 25 u, under restraints that keep the channel whole, its back bonds free of anions, the anions apart and the film unpolarised. Then r²SCAN relaxed it for up to about eight steps at one k-point, with the channel's inner planes held, and lined up the two sides by the potentials at their atoms. The insulator's edges are medians over 6 cells of the glass alone, which PET-MAD quenched and r²SCAN relaxed. They are from PBE0 with 1/ε∞ of exact exchange, in one snapshot of PET-MAD's zero-point and 300 K vibrations. The channel's edges are HSE06's at r²SCAN's lattice, with the valence edge raised as spin–orbit coupling raises r²SCAN's. The code is our DFT code, but for the channel's lattice and spin–orbit shift and the glass's ε∞, which are VASP's.", "check_against_measurements": {"summary": "This method failed its check, against internal photoemission from one group on 12 channels and photoemission from seven groups on silicon. Between channels, a change in the insulator's conduction edge over the channel's valence edge was 0.68 eV off (root mean square), where 0.5 was allowed and predicting no change gives 0.70. A change of insulator was 0.69 eV off for electrons, against 0.64, and 0.87 for holes, against 0.92. Without silica, both were about twice as far off as predicting no change. Against internal photoemission, the conduction edges of insulators other than silica lay 0.5 eV too low on silicon, on average, and 0.5 eV too high on germanium. Barriers for holes were 0.7 eV too high on average, and Al₂O₃'s and HfO₂'s on silicon 0.9 to 2.3 eV too high. Nine of the alloy channels weren't compared, SiGe among them. The channel's gap, which the barrier for electrons subtracts, is unchecked, as are the density, the permittivity and the bonds.", "properties": {}}, "caveats": ["The potential feels no long-range field, and it sets where the ions near the interface end up, and so the interface's dipole. Melting eight pairs again in r²SCAN moved their mean barriers by up to 0.7 eV, and the standard errors leave that out.", "A stack has a gap if r²SCAN gives it over 0.3 eV at its one k-point. The others are averaged in, and the mean is unsound if they are the majority.", "By our own rule, a cell is partly crystallised if its cations' strongest Bragg peak is over half a perfect crystal's. Glassy ones have 0.15 to 0.4 of it, and some lie between.", "The hybrid's gaps of these glasses can miss those of real films by about 2 eV either way. Silica's is 9.9 eV against a measured 8.9 (Afanas'ev and Stesmans, 2000)."], "against_photoemission": "This very pair wasn't compared. In the check's SiO₂ on Si, the insulator's conduction edge over the channel's valence edge is 0.11 eV below the median of 3 series of measurements (whose values span 0.2 eV), and the barrier for holes is 1.13 eV above the median of 5 series of measurements (whose values span 0.5 eV). This design may miss by another amount.", "this_stack": {"electron_barrier_ev": 2.773, "hole_barrier_ev": 4.267, "r2scan_gap_at_one_k_point_ev": 0.472}, "mean_of_all_stacks": {"electron_barrier_ev": 2.339, "hole_barrier_ev": 4.699, "percent_with_a_gap": 60.0}, "partly_crystallised": false, "strongest_bragg_peak_of_the_cations": 0.212, "mean_atom_of_the_channel_faces": {"bonds_to_insulator_anions": 2.188, "bonds_to_insulator_cations": 0.062, "bonds_along_the_face": 0.0, "share_with_under_four_bonds": 0.0}, "largest_force_left_ev_angstrom": 0.072, "quench_ps": 13.8, "structure_from_learned_potential": {"lattice_angstrom": [[10.88, 0.0, 0.0], [0.0, 10.88, 0.0], [0.0, 0.0, 33.148]], "sites_fractional": [["Si", 0.0022, 0.0755, 0.4294], ["Si", 0.2301, 0.2364, 0.4107], ["Si", 0.0205, 0.5099, 0.4125], ["Si", 0.2242, 0.7193, 0.4177], ["Si", 0.52, 0.0328, 0.4136], ["Si", 0.7139, 0.2492, 0.4075], ["Si", 0.5009, 0.518, 0.4093], ["Si", 0.6597, 0.7432, 0.4224], ["Si", 0.121, 0.3737, 0.3688], ["Si", 0.3752, 0.1307, 0.3717], ["Si", 0.1531, 0.8499, 0.367], ["Si", 0.3622, 0.6312, 0.3687], ["Si", 0.6077, 0.3812, 0.3661], ["Si", 0.8725, 0.1351, 0.3743], ["Si", 0.6091, 0.882, 0.3708], ["Si", 0.8811, 0.633, 0.3757], ["Si", 0.9954, 0.2492, 0.3288], ["Si", 0.2554, 0.0018, 0.3299], ["Si", 0.0012, 0.751, 0.3296], ["Si", 0.2473, 0.498, 0.3282], ["Si", 0.4951, 0.2477, 0.3269], ["Si", 0.7529, 0.9983, 0.3317], ["Si", 0.4946, 0.7521, 0.3283], ["Si", 0.7496, 0.5061, 0.3308], ["Si", 0.125, 0.125, 0.2872], ["Si", 0.375, 0.375, 0.2872], ["Si", 0.125, 0.625, 0.2872], ["Si", 0.375, 0.875, 0.2872], ["Si", 0.625, 0.125, 0.2872], ["Si", 0.875, 0.375, 0.2872], ["Si", 0.625, 0.625, 0.2872], ["Si", 0.875, 0.875, 0.2872], ["Si", 0.0, 0.0, 0.2462], ["Si", 0.25, 0.25, 0.2462], ["Si", 0.0, 0.5, 0.2462], ["Si", 0.25, 0.75, 0.2462], ["Si", 0.5, 0.0, 0.2462], ["Si", 0.75, 0.25, 0.2462], ["Si", 0.5, 0.5, 0.2462], ["Si", 0.75, 0.75, 0.2462], ["Si", 0.125, 0.375, 0.2051], ["Si", 0.375, 0.125, 0.2051], ["Si", 0.125, 0.875, 0.2051], ["Si", 0.375, 0.625, 0.2051], ["Si", 0.625, 0.375, 0.2051], ["Si", 0.875, 0.125, 0.2051], ["Si", 0.625, 0.875, 0.2051], ["Si", 0.875, 0.625, 0.2051], ["Si", 0.0, 0.25, 0.1641], ["Si", 0.25, 0.0, 0.1641], ["Si", 0.0, 0.75, 0.1641], ["Si", 0.25, 0.5, 0.1641], ["Si", 0.5, 0.25, 0.1641], ["Si", 0.75, 0.0, 0.1641], ["Si", 0.5, 0.75, 0.1641], ["Si", 0.75, 0.5, 0.1641], ["Si", 0.125, 0.125, 0.1231], ["Si", 0.375, 0.375, 0.1231], ["Si", 0.125, 0.625, 0.1231], ["Si", 0.375, 0.875, 0.1231], ["Si", 0.625, 0.125, 0.1231], ["Si", 0.875, 0.375, 0.1231], ["Si", 0.625, 0.625, 0.1231], ["Si", 0.875, 0.875, 0.1231], ["Si", 0.9992, 0.9969, 0.0813], ["Si", 0.257, 0.2435, 0.0835], ["Si", 0.0049, 0.4959, 0.0829], ["Si", 0.2555, 0.7477, 0.0811], ["Si", 0.5042, 0.9962, 0.0813], ["Si", 0.7549, 0.2425, 0.0807], ["Si", 0.4985, 0.5053, 0.0832], ["Si", 0.757, 0.7466, 0.0814], ["Si", 0.137, 0.3744, 0.0449], ["Si", 0.3838, 0.1248, 0.0406], ["Si", 0.1293, 0.8725, 0.0416], ["Si", 0.3821, 0.628, 0.0381], ["Si", 0.6337, 0.3841, 0.0464], ["Si", 0.877, 0.115, 0.0363], ["Si", 0.6293, 0.8696, 0.0419], ["Si", 0.8903, 0.6213, 0.0408], ["Si", 0.0302, 0.2373, 0.0035], ["Si", 0.2294, 0.0232, 0.0032], ["Si", 0.0033, 0.7539, 0.9977], ["Si", 0.2725, 0.4737, 0.9987], ["Si", 0.4942, 0.2826, 0.0068], ["Si", 0.8524, 0.9806, 0.977], ["Si", 0.5375, 0.7299, 0.997], ["Si", 0.7404, 0.5192, 0.0032], ["O", 0.9713, 0.1479, 0.4705], ["Si", 0.468, 0.8386, 0.6262], ["Ge", 0.7963, 0.0486, 0.7091], ["O", 0.5627, 0.4237, 0.6578], ["Ge", 0.3366, 0.7238, 0.5089], ["O", 0.2279, 0.3404, 0.6531], ["O", 0.2937, 0.2569, 0.841], ["O", 0.4851, 0.755, 0.8184], ["O", 0.0398, 0.257, 0.8649], ["O", 0.749, 0.3303, 0.447], ["O", 0.2905, 0.6233, 0.8177], ["O", 0.594, 0.2426, 0.7693], ["O", 0.2408, 0.6565, 0.8978], ["O", 0.6856, 0.4568, 0.8052], ["Si", 0.1448, 0.9315, 0.7979], ["O", 0.7878, 0.5006, 0.6728], ["O", 0.5858, 0.013, 0.8042], ["O", 0.5324, 0.9674, 0.6412], ["Si", 0.8737, 0.236, 0.6418], ["O", 0.1403, 0.4396, 0.5878], ["O", 0.9955, 0.9242, 0.4352], ["O", 0.5266, 0.3184, 0.8402], ["Si", 0.2024, 0.8342, 0.5854], ["O", 0.6168, 0.8626, 0.8805], ["O", 0.7588, 0.3154, 0.6231], ["O", 0.0293, 0.8371, 0.8057], ["O", 0.9589, 0.0155, 0.9424], ["O", 0.2702, 0.8597, 0.8088], ["Ge", 0.5065, 0.8935, 0.918], ["O", 0.0969, 0.5367, 0.66], ["Si", 0.0422, 0.0779, 0.5917], ["O", 0.3723, 0.1463, 0.6417], ["O", 0.1045, 0.3164, 0.5158], ["O", 0.2117, 0.1019, 0.9032], ["O", 0.9854, 0.7428, 0.6679], ["O", 0.445, 0.3648, 0.7261], ["O", 0.7989, 0.463, 0.9626], ["Si", 0.9438, 0.767, 0.8394], ["Si", 0.5008, 0.4743, 0.6993], ["Si", 0.1138, 0.6824, 0.6567], ["O", 0.1349, 0.873, 0.9005], ["Si", 0.2345, 0.1933, 0.6491], ["O", 0.6096, 0.5492, 0.7233], ["Si", 0.4573, 0.0604, 0.67], ["O", 0.2123, 0.7314, 0.6896], ["O", 0.3876, 0.3771, 0.9919], ["Si", 0.1105, 0.4125, 0.6345], ["O", 0.8709, 0.3125, 0.5146], ["O", 0.9181, 0.1138, 0.6173], ["O", 0.2775, 0.7714, 0.4586], ["O", 0.5607, 0.7618, 0.5969], ["O", 0.8484, 0.5342, 0.7477], ["Ge", 0.8555, 0.9883, 0.9005], ["Si", 0.6975, 0.9752, 0.7719], ["Si", 0.6981, 0.4445, 0.638], ["O", 0.1842, 0.1364, 0.6919], ["O", 0.3817, 0.5588, 0.6935], ["O", 0.9881, 0.3306, 0.6434], ["O", 0.9482, 0.4495, 0.9], ["O", 0.6267, 0.6024, 0.4112], ["O", 0.3686, 0.911, 0.8914], ["Si", 0.265, 0.5595, 0.8612], ["Si", 0.8487, 0.794, 0.6705], ["O", 0.0539, 0.7176, 0.9531], ["O", 0.8725, 0.8679, 0.8672], ["O", 0.1339, 0.1342, 0.9926], ["Si", 0.8792, 0.3721, 0.9345], ["Ge", 0.1711, 0.1682, 0.8574], ["O", 0.6559, 0.9722, 0.7244], ["O", 0.9199, 0.7563, 0.4876], ["O", 0.7661, 0.9372, 0.4568], ["O", 0.1531, 0.1573, 0.6103], ["Si", 0.4029, 0.3265, 0.8659], ["O", 0.4992, 0.0246, 0.9489], ["O", 0.6189, 0.1434, 0.422], ["O", 0.8686, 0.9381, 0.6803], ["O", 0.1433, 0.1142, 0.4196], ["O", 0.4277, 0.3261, 0.5238], ["O", 0.1855, 0.506, 0.9638], ["O", 0.2651, 0.9514, 0.9621], ["Si", 0.4811, 0.2265, 0.7376], ["Si", 0.3537, 0.7026, 0.7004], ["O", 0.0053, 0.1174, 0.5463], ["O", 0.0217, 0.6877, 0.8722], ["O", 0.5868, 0.2422, 0.9703], ["Si", 0.7534, 0.5777, 0.7131], ["O", 0.1204, 0.6139, 0.4269], ["O", 0.7771, 0.5296, 0.4936], ["O", 0.7669, 0.7144, 0.5527], ["Si", 0.6967, 0.6972, 0.5957], ["O", 0.1678, 0.9853, 0.7526], ["O", 0.7567, 0.2392, 0.8272], ["O", 0.7737, 0.7236, 0.7059], ["O", 0.3769, 0.4705, 0.8736], ["O", 0.3714, 0.7339, 0.7482], ["Ge", 0.8311, 0.5228, 0.7992], ["O", 0.7442, 0.9657, 0.9423], ["O", 0.6378, 0.6208, 0.9901], ["O", 0.6162, 0.1246, 0.8849], ["O", 0.9933, 0.5664, 0.5386], ["O", 0.9737, 0.2973, 0.963], ["Si", 0.837, 0.4032, 0.4772], ["O", 0.8257, 0.1893, 0.6865], ["Si", 0.8783, 0.8453, 0.4516], ["O", 0.7229, 0.8433, 0.7952], ["O", 0.2445, 0.5191, 0.5078], ["O", 0.4173, 0.2606, 0.9096], ["Ge", 0.7679, 0.1719, 0.874], ["O", 0.4946, 0.7738, 0.9527], ["Si", 0.0196, 0.4054, 0.8595], ["O", 0.3647, 0.9832, 0.7003], ["Ge", 0.5949, 0.8644, 0.8281], ["O", 0.3391, 0.8708, 0.6035], ["Ge", 0.6178, 0.9158, 0.4925], ["O", 0.0938, 0.938, 0.5918], ["O", 0.8231, 0.7377, 0.415], ["Si", 0.9903, 0.2218, 0.5125], ["O", 0.6194, 0.7586, 0.4682], ["O", 0.4938, 0.9692, 0.4559], ["Ge", 0.3553, 0.3979, 0.4873], ["Si", 0.1137, 0.7272, 0.908], ["O", 0.8255, 0.0534, 0.7628], ["O", 0.3545, 0.1568, 0.7522], ["Si", 0.3529, 0.742, 0.7965], ["O", 0.7773, 0.7699, 0.6288], ["Ge", 0.1191, 0.4647, 0.5367], ["O", 0.2146, 0.7969, 0.5386], ["O", 0.8823, 0.8446, 0.9945], ["O", 0.5348, 0.1563, 0.6978], ["O", 0.9415, 0.4257, 0.8189], ["O", 0.8498, 0.6655, 0.8218], ["O", 0.273, 0.311, 0.4496], ["Ge", 0.5344, 0.1667, 0.9272], ["O", 0.6876, 0.5498, 0.6036], ["O", 0.4397, 0.494, 0.4526], ["Si", 0.2455, 0.9618, 0.9136], ["O", 0.9614, 0.4427, 0.4519], ["O", 0.1573, 0.7168, 0.6117], ["O", 0.4455, 0.7657, 0.6682], ["O", 0.1233, 0.0491, 0.8268], ["Si", 0.6395, 0.3151, 0.8094], ["Si", 0.2645, 0.0638, 0.7259], ["O", 0.1486, 0.4712, 0.8553], ["O", 0.784, 0.2787, 0.9134], ["Ge", 0.8643, 0.6401, 0.5193]]}, "structure_after_r2scan": {"lattice_angstrom": [[10.88, 0.0, 0.0], [0.0, 10.88, 0.0], [0.0, 0.0, 33.148]], "sites_fractional": [["Si", 0.0014, 0.0753, 0.4273], ["Si", 0.2287, 0.2375, 0.4089], ["Si", 0.0197, 0.5094, 0.4108], ["Si", 0.2228, 0.7184, 0.4172], ["Si", 0.5204, 0.0312, 0.4119], ["Si", 0.7135, 0.2476, 0.4056], ["Si", 0.5004, 0.5159, 0.4083], ["Si", 0.6605, 0.7428, 0.4209], ["Si", 0.1201, 0.3739, 0.3674], ["Si", 0.3745, 0.1299, 0.3713], ["Si", 0.1466, 0.8539, 0.3681], ["Si", 0.3625, 0.6309, 0.3683], ["Si", 0.6072, 0.3803, 0.3649], ["Si", 0.8717, 0.1343, 0.3725], ["Si", 0.6095, 0.8811, 0.3697], ["Si", 0.8805, 0.6303, 0.3747], ["Si", 0.9955, 0.2488, 0.3279], ["Si", 0.2536, 0.0013, 0.3299], ["Si", 0.9996, 0.7502, 0.3294], ["Si", 0.2476, 0.4983, 0.3276], ["Si", 0.4939, 0.2461, 0.3264], ["Si", 0.7523, 0.9973, 0.3309], ["Si", 0.4945, 0.7516, 0.3279], ["Si", 0.7495, 0.5059, 0.3304], ["Si", 0.125, 0.125, 0.2872], ["Si", 0.375, 0.375, 0.2872], ["Si", 0.125, 0.625, 0.2872], ["Si", 0.375, 0.875, 0.2872], ["Si", 0.625, 0.125, 0.2872], ["Si", 0.875, 0.375, 0.2872], ["Si", 0.625, 0.625, 0.2872], ["Si", 0.875, 0.875, 0.2872], ["Si", 0.0, 0.0, 0.2462], ["Si", 0.25, 0.25, 0.2462], ["Si", 0.0, 0.5, 0.2462], ["Si", 0.25, 0.75, 0.2462], ["Si", 0.5, 0.0, 0.2462], ["Si", 0.75, 0.25, 0.2462], ["Si", 0.5, 0.5, 0.2462], ["Si", 0.75, 0.75, 0.2462], ["Si", 0.125, 0.375, 0.2051], ["Si", 0.375, 0.125, 0.2051], ["Si", 0.125, 0.875, 0.2051], ["Si", 0.375, 0.625, 0.2051], ["Si", 0.625, 0.375, 0.2051], ["Si", 0.875, 0.125, 0.2051], ["Si", 0.625, 0.875, 0.2051], ["Si", 0.875, 0.625, 0.2051], ["Si", 0.0, 0.25, 0.1641], ["Si", 0.25, 0.0, 0.1641], ["Si", 0.0, 0.75, 0.1641], ["Si", 0.25, 0.5, 0.1641], ["Si", 0.5, 0.25, 0.1641], ["Si", 0.75, 0.0, 0.1641], ["Si", 0.5, 0.75, 0.1641], ["Si", 0.75, 0.5, 0.1641], ["Si", 0.125, 0.125, 0.1231], ["Si", 0.375, 0.375, 0.1231], ["Si", 0.125, 0.625, 0.1231], ["Si", 0.375, 0.875, 0.1231], ["Si", 0.625, 0.125, 0.1231], ["Si", 0.875, 0.375, 0.1231], ["Si", 0.625, 0.625, 0.1231], ["Si", 0.875, 0.875, 0.1231], ["Si", 0.9982, 0.9976, 0.0806], ["Si", 0.2557, 0.2444, 0.083], ["Si", 0.0045, 0.4963, 0.0825], ["Si", 0.2543, 0.7497, 0.0806], ["Si", 0.5005, 0.9994, 0.0809], ["Si", 0.754, 0.2438, 0.0802], ["Si", 0.5, 0.505, 0.0831], ["Si", 0.758, 0.7441, 0.0814], ["Si", 0.1359, 0.3754, 0.044], ["Si", 0.3817, 0.1267, 0.0389], ["Si", 0.128, 0.8735, 0.0403], ["Si", 0.384, 0.6303, 0.0389], ["Si", 0.633, 0.3842, 0.0451], ["Si", 0.8782, 0.1196, 0.0351], ["Si", 0.6144, 0.8557, 0.0441], ["Si", 0.8887, 0.6208, 0.0397], ["Si", 0.0295, 0.2391, 0.0021], ["Si", 0.2264, 0.0256, 0.0019], ["Si", 0.9983, 0.757, 0.997], ["Si", 0.271, 0.4757, 0.9993], ["Si", 0.4909, 0.2861, 0.0056], ["Si", 0.851, 0.986, 0.9758], ["Si", 0.5344, 0.725, 0.9952], ["Si", 0.7388, 0.5195, 0.0021], ["O", 0.9728, 0.1473, 0.4685], ["Si", 0.4663, 0.8379, 0.6256], ["Ge", 0.7869, 0.0488, 0.7076], ["O", 0.5558, 0.4242, 0.6556], ["Ge", 0.3331, 0.7245, 0.5096], ["O", 0.2223, 0.3455, 0.6517], ["O", 0.2873, 0.256, 0.8383], ["O", 0.4783, 0.7612, 0.8173], ["O", 0.0333, 0.2582, 0.8615], ["O", 0.7492, 0.3297, 0.4444], ["O", 0.287, 0.6245, 0.8157], ["O", 0.5854, 0.2431, 0.7675], ["O", 0.2303, 0.6551, 0.8954], ["O", 0.6779, 0.4555, 0.8032], ["Si", 0.1363, 0.9321, 0.7952], ["O", 0.7798, 0.5007, 0.6715], ["O", 0.5827, 0.0174, 0.8041], ["O", 0.5254, 0.9703, 0.639], ["Si", 0.8682, 0.2377, 0.6411], ["O", 0.1287, 0.4444, 0.5874], ["O", 0.996, 0.9232, 0.4324], ["O", 0.5198, 0.3187, 0.8388], ["Si", 0.1968, 0.8343, 0.5852], ["O", 0.611, 0.8635, 0.8801], ["O", 0.7542, 0.3159, 0.6214], ["O", 0.0212, 0.8377, 0.8037], ["O", 0.9565, 0.0169, 0.9404], ["O", 0.2622, 0.861, 0.8057], ["Ge", 0.5, 0.8944, 0.9174], ["O", 0.0878, 0.5411, 0.6597], ["Si", 0.0381, 0.0816, 0.5904], ["O", 0.3654, 0.1497, 0.6389], ["O", 0.1015, 0.3141, 0.5157], ["O", 0.2037, 0.1015, 0.9003], ["O", 0.9825, 0.7501, 0.672], ["O", 0.4362, 0.3639, 0.7235], ["O", 0.7991, 0.4646, 0.9614], ["Si", 0.9348, 0.7706, 0.838], ["Si", 0.493, 0.4736, 0.6971], ["Si", 0.1066, 0.6868, 0.657], ["O", 0.13, 0.8732, 0.8985], ["Si", 0.2284, 0.1987, 0.6468], ["O", 0.6005, 0.5485, 0.7215], ["Si", 0.4489, 0.0628, 0.6675], ["O", 0.2121, 0.7354, 0.6873], ["O", 0.3852, 0.3805, 0.9898], ["Si", 0.1026, 0.4168, 0.6344], ["O", 0.8682, 0.3115, 0.5123], ["O", 0.9144, 0.117, 0.6161], ["O", 0.2748, 0.7681, 0.4587], ["O", 0.5628, 0.7632, 0.597], ["O", 0.8387, 0.5412, 0.7464], ["Ge", 0.8491, 0.9922, 0.8996], ["Si", 0.6913, 0.9763, 0.771], ["Si", 0.6919, 0.4441, 0.6363], ["O", 0.1766, 0.1386, 0.689], ["O", 0.3751, 0.5594, 0.6907], ["O", 0.982, 0.3328, 0.6436], ["O", 0.948, 0.4509, 0.8986], ["O", 0.6251, 0.6019, 0.4102], ["O", 0.3637, 0.9133, 0.89], ["Si", 0.2569, 0.5597, 0.8587], ["Si", 0.8428, 0.7939, 0.6687], ["O", 0.0456, 0.7208, 0.9519], ["O", 0.8636, 0.8763, 0.8641], ["O", 0.1343, 0.1381, 0.99], ["Si", 0.8786, 0.3742, 0.9333], ["Ge", 0.1639, 0.1682, 0.8547], ["O", 0.6457, 0.9758, 0.7238], ["O", 0.9184, 0.7576, 0.4858], ["O", 0.7684, 0.9414, 0.4547], ["O", 0.1471, 0.1665, 0.6075], ["Si", 0.395, 0.3253, 0.8641], ["O", 0.4942, 0.0256, 0.948], ["O", 0.6198, 0.1414, 0.4199], ["O", 0.8495, 0.9404, 0.6759], ["O", 0.1418, 0.114, 0.4164], ["O", 0.4258, 0.3191, 0.5214], ["O", 0.1844, 0.5172, 0.965], ["O", 0.2597, 0.9538, 0.9604], ["Si", 0.4728, 0.2264, 0.7356], ["Si", 0.3519, 0.7034, 0.699], ["O", 0.9988, 0.1151, 0.5446], ["O", 0.0103, 0.6922, 0.8714], ["O", 0.5812, 0.2463, 0.9682], ["Si", 0.7435, 0.5793, 0.7113], ["O", 0.1213, 0.6108, 0.4258], ["O", 0.7765, 0.5301, 0.4894], ["O", 0.7597, 0.7115, 0.5494], ["Si", 0.6962, 0.6951, 0.5936], ["O", 0.1585, 0.9849, 0.7495], ["O", 0.7491, 0.2363, 0.8254], ["O", 0.7596, 0.7248, 0.7023], ["O", 0.3669, 0.4689, 0.8717], ["O", 0.3688, 0.7334, 0.7467], ["Ge", 0.8213, 0.5259, 0.798], ["O", 0.74, 0.9699, 0.9418], ["O", 0.6368, 0.6199, 0.9869], ["O", 0.61, 0.1271, 0.8841], ["O", 0.9901, 0.5652, 0.5349], ["O", 0.9732, 0.2974, 0.961], ["Si", 0.8371, 0.4021, 0.4748], ["O", 0.8182, 0.1897, 0.6853], ["Si", 0.878, 0.8466, 0.4499], ["O", 0.7132, 0.8432, 0.7936], ["O", 0.2413, 0.5153, 0.5069], ["O", 0.4081, 0.2584, 0.9075], ["Ge", 0.7611, 0.1747, 0.8734], ["O", 0.488, 0.7732, 0.9517], ["Si", 0.0127, 0.4066, 0.8569], ["O", 0.3548, 0.9846, 0.697], ["Ge", 0.5888, 0.8687, 0.8278], ["O", 0.3354, 0.8628, 0.603], ["Ge", 0.6196, 0.9188, 0.491], ["O", 0.0945, 0.9437, 0.5914], ["O", 0.8227, 0.738, 0.4133], ["Si", 0.9873, 0.2202, 0.5111], ["O", 0.6244, 0.7606, 0.4669], ["O", 0.4944, 0.9694, 0.4547], ["Ge", 0.3518, 0.3949, 0.4864], ["Si", 0.1054, 0.7284, 0.9068], ["O", 0.821, 0.0503, 0.7608], ["O", 0.3462, 0.1556, 0.7497], ["Si", 0.3478, 0.7442, 0.7949], ["O", 0.7886, 0.761, 0.6248], ["Ge", 0.1152, 0.4631, 0.5358], ["O", 0.2087, 0.7966, 0.5383], ["O", 0.8784, 0.8494, 0.9931], ["O", 0.5265, 0.1574, 0.6957], ["O", 0.9306, 0.4273, 0.8172], ["O", 0.8408, 0.6682, 0.8206], ["O", 0.2659, 0.3111, 0.4487], ["Ge", 0.5268, 0.1682, 0.9262], ["O", 0.6837, 0.548, 0.6012], ["O", 0.4393, 0.4892, 0.4513], ["Si", 0.2392, 0.9629, 0.9121], ["O", 0.9632, 0.4382, 0.4499], ["O", 0.1421, 0.7207, 0.6111], ["O", 0.4478, 0.7665, 0.6679], ["O", 0.1157, 0.0513, 0.8233], ["Si", 0.6321, 0.3139, 0.8079], ["Si", 0.2552, 0.0645, 0.7231], ["O", 0.1399, 0.4743, 0.8503], ["O", 0.7812, 0.2847, 0.9112], ["Ge", 0.8605, 0.6398, 0.5166]]}, "definitions": "The barrier for holes is the channel's valence edge less the insulator's, and that for electrons is the insulator's conduction edge less the channel's. By our own rule, the glass's valence edge passes over one filled level for every 20 anions, which in oxides usually puts it 0.2 to 0.7 eV under the highest, and with nitrogen can put it further. Its conduction edge passes over up to as many empty levels that are spread over fewer than ten atoms.", "run_times": ["r²SCAN and HSE06 on the channel's crystal in our DFT code (8 atoms): 26 s on 16 vCPUs (Intel Xeon).", "melt, quench and vibrations of the glass with PET-MAD, 6 runs (120 atoms): 1,180 to 2,224 s each on 4 vCPUs (AMD EPYC, Intel Xeon).", "r²SCAN relaxation of the glass in our DFT code, 6 runs (120 atoms): 95 to 246 s each on 16 vCPUs (AMD EPYC, Intel Xeon).", "levels of the glass in our DFT code, once with HSE06 and twice with dielectric-dependent PBE0, 6 runs (120 atoms): 286 to 622 s each on 16 vCPUs (AMD EPYC).", "melt and quench of the insulator on the channel with PET-MAD, 10 runs (233 atoms): 927 to 1,444 s each on 16 vCPUs (AMD EPYC).", "r²SCAN relaxation of the stack in our DFT code, 10 runs (233 atoms): 106 to 284 s each on 16 vCPUs (AMD EPYC, Intel Xeon)."]}